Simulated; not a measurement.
{"formula": "Hf2AuAl2", "space_group": "P4/mbm", "property": "Bader charges", "method": {"name": "r²SCAN, with Bader's analysis of the density", "program": "our DFT code", "known_error": "In our tests on over 100 crystals, our DFT code's and VASP's mean charges of an element differed by 0.01 e in the median, and by about 0.3 e at most, in perchlorates, where our DFT code's match a calculation with all the electrons."}, "notes": ["A Bader charge is not an oxidation state: in a salt it's usually smaller, and in an alloy it also counts how the atoms share the space.", "Our own script averages the atoms' charges, and gives any maximum of the density on a bond between two like atoms of a non-metal or metalloid to those atoms.", "Electrons between the atoms, as in an electride, count as an atom's unless the density has a maximum there.", "The values leave out spin–orbit coupling."], "caution": "Some of these results are doubtful; see the notes after them.", "structure": {"cell": {"a": 6.527, "c": 4.281}, "sites": [["Hf", "4g", 0.163, 0.663, 0], ["Au", "2b", 0, 0, 0.5], ["Al", "4h", 0.3625, 0.8625, 0.5]], "relaxed_in": "r²SCAN", "starting_structure": "a calculated one from the Alexandria database"}, "values": {"mean_charges_e": {"Hf": 1.21, "Au": -2.88, "Al": null}, "mean_basin_volumes_Å3": {"Hf": 16.5, "Au": 31.1, "Al": 12.6}, "electrons_outside_the_atoms_per_formula_unit": null}, "ground_state": {"method": "r²SCAN", "program": "our DFT code", "energy_above_hull_meV_per_atom": 14, "magnetic_order": "none"}, "notes_on_the_results": {"notes": ["The density has maxima away from the nuclei, whose 0.41 electrons per formula unit belong to no atom.", "Some are so faint that a small change of the density could remove them. Al has +0.43 e with them and about +0.23 without, so its charge is not settled."]}, "run_times": {"this_property": ["Our DFT code, r²SCAN single point with Bader charges (10 atoms, 504 k-points): 62 s on 4 vCPUs (AMD EPYC)."]}}